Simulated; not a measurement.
{"formula": "Co2Ni3", "space_group": "Fdd2", "property": "magnetic ground state among collinear orders", "method": {"name": "r²SCAN", "program": "dft", "known_error": "On metals of V to Ni other than oxides and halides in our tests, it told rightly whether a magnet has a net moment or is an antiferromagnet in 82 of 96, made strong magnets' net moments 14% too large on average, and gave moments to 13 of 22 that have no magnetic order. Its competing phases and elements may have used any of our builds. Put on one zero, their energies agreed within 0.13 meV per atom in nine of ten, but about one magnetic run in fifty ended in another state."}, "notes": ["The moments are spins alone, and a site's is that within a sphere whose radius is about 0.4 of its atom's shortest bond.", "A label such as Ni1 counts that element's sites, in the structure's order.", "Moments that are too large can reverse the polarisation's sign, as they do in iron.", "r²SCAN puts the magnetic metals Cr, Fe and Co too low in energy beside many of their compounds, so one that has been made can seem unstable, most of all where that element is among its competing phases.", "In our tests r²SCAN made most magnetic metals' net moments too large, a few by over half. A weak moment can be several times too large, and even a large one may not be real."], "caution": "Some of these results are doubtful; see the notes after them.", "values": {"magnetic_order": "ferromagnetic", "kind_of_order_is_decided_in_this_method": true, "net_moment_μB_per_formula_unit": 5.96, "magnetisation_T": 1.29, "site_moments_μB": {"Co": 2.03, "Ni1": 0.79, "Ni2": 0.79}, "spin_polarisation_at_fermi_level_percent": -73, "list_of_orders": [{"order": "parallel spins", "energy_meV_per_magnetic_atom": 0}, {"order": "spins opposed in 1/4 of the Co–Ni1 pairs at 2.35 Å, 1/4 of the Co–Ni2 pairs at 2.39 Å, none of the Co–Ni1 pairs at 2.43 Å and half of the Co–Co pairs at 2.47 Å (0.6 μB on Ni)", "energy_meV_per_magnetic_atom": 109}, {"order": "spins opposed in none of the Co–Ni1 pairs at 2.35 Å, all at 2.43 Å and none of the Co–Co pairs at 2.47 Å (0.4 μB on only 1/3 of the Ni)", "energy_meV_per_magnetic_atom": 113}]}, "measured": ["Measured on Ni0.6Co0.4 (alloy, fcc, Fm-3m): saturation magnetisation 1.16 T."], "structure": {"cell": {"a": 8.318, "b": 11.964, "c": 4.317}, "sites": [["Co", "16b", 0.0201, 0.2021, 0], ["Ni", "8a", 0, 0, 0.0389], ["Ni", "16b", 0.0326, 0.1009, 0.5218]], "relaxed_in": "r²SCAN", "starting_structure": "a calculated one from the Alexandria database"}, "ground_state": {"method": "r²SCAN", "program": "dft", "energy_above_hull_meV_per_atom": 113}, "notes_on_the_results": {"notes": ["By their coarse meshes of k-points, the list's energies can be several meV off.", "The polarisation is averaged over about 0.1 eV, and is negative since it favours the minority spin.", "The search of magnetic orders also led to another form, with space group C2/c and 10.61 Å³ per atom, which is 93 meV per atom lower. That form is ferromagnetic, with moments of up to 2.03 μB within atomic spheres.", "Another structure of this formula, one from Alexandria in space group I4/mmm, lies 104 meV per atom below the crystal.", "This is the lowest state, but for one that is told of below, found from 14 collinear starts. The list's distances and energies, per Co or Ni atom, are from rougher runs with fewer k-points, on the structure relaxed from parallel spins. With the two compared states relaxed and with the full k-points, the best other state lies 4.8 meV per Co or Ni atom higher. That state (spins opposed in 1/4 of the Co–Ni1 pairs at 2.35 Å, 1/4 of Co–Ni2 at 2.39 Å, none of Co–Ni1 at 2.43 Å and half of Co–Co at 2.47 Å) ends in a cell of another shape, which differs from this one by a strain of up to 12%, so the difference isn't a coupling of the spins alone. The best other state turns over less often than the simplest orders do, as with two layers up and two down, or unevenly, as with one spin in four. Against parallel spins, the lowest of the simplest lies at +110 meV per Co or Ni atom with the full k-points. The list leaves out further states, from +140 up.", "A start with parallel spins that is relaxed from the best other state's structure ends in another form, 93 meV per atom below the one whose results are given here. So the difference between the orders holds a change of structure, and isn't only a coupling of the spins."]}}